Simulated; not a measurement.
{"formula": "SbP", "space_group": "C2/m", "property": "band gap", "method": {"name": "HSE06, without phonons or spin–orbit coupling, but for the values that name the coupling", "program": "dft", "known_error": "In our tests HSE06 closed several narrow gaps, of up to 0.3 eV, and an optical one of 0.75 eV. A zero can also be false where the real crystal has a lower symmetry."}, "structure": {"cell": {"a": 11.627, "b": 3.186, "c": 6.109, "beta": 107.68}, "sites": [["Sb", "4i", 0.0013, 0, 0.2546], ["P", "4i", 0.2331, 0, 0.369]], "relaxed_in": "r²SCAN+rVV10", "starting_structure": "a calculated one from the Alexandria database"}, "values": {"band_gap_eV": 0.0, "band_gap_with_spin_orbit_eV": 0.0}, "ground_state": {"method": "r²SCAN+rVV10", "program": "dft", "energy_above_hull_meV_per_atom": 82, "band_gap_eV": 0.0, "band_gap_with_spin_orbit_eV": 0.0, "magnetic_order": "none"}, "notes_on_the_results": {"notes": ["When HSE06 is made self-consistent with spin–orbit coupling, there is still no gap."]}, "run_times": {"this_property": ["HSE06 single point with band energies (4 atoms, 196 k-points, bands at 7 k-points): 11 s on 16 vCPUs (AMD EPYC).", "r²SCAN+SOC single point with band energies (4 atoms, 288 k-points, with a search for the band edges over many further k-points): 5 s on 16 vCPUs (Intel Xeon).", "HSE06+SOC single point with band energies (4 atoms, 196 k-points, bands at 2 k-points): 82 s on 16 vCPUs (AMD EPYC).", "r²SCAN single point (4 atoms, 96 k-points): 5 s on 4 vCPUs (AMD EPYC).", "r²SCAN single point (4 atoms, 2,112 k-points): 10 s on 16 vCPUs (AMD EPYC).", "r²SCAN single point with band energies (4 atoms, 432 k-points, bands at 577 k-points): 8 s on 16 vCPUs (Intel Xeon).", "Together these used 31 vCPU-minutes."]}}